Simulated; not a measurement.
{"formula": "Ag2InGaSe4", "space_group": "I-4", "property": "phonon spectrum", "method": {"name": "harmonic phonons by finite displacements in r²SCAN+rVV10", "program": "The DFT code for the forces and phonopy 4.13 for the dynamical matrices, with our own scripts for the force constants, their interpolation and the sums", "known_error": "In our tests of r²SCAN on insulators without moments, the highest optical frequency at Γ, without any longitudinal shift, was typically 1.3% from the measured one (91 crystals) and the entropy at 298 K 1.2% (62), with nine in ten within about 6 and 4%, but one soft polar mode was 30% too low. Those tests had phonopy's usual interpolation, and not this one, which hasn't been tested against measurement. It's least sure for the softest sound waves, which it can make too stiff or too soft, and so for the displacements, above all in layers, chains or molecules."}, "notes": ["The force constants are from frozen waves at 4 distinct wavevectors, on a superlattice that is at least 12 Å across.", "The LO–TO splitting is from Born charges and ε∞ found by perturbation theory with r²SCAN.", "The optical frequencies at Γ are without the shift of the longitudinal modes.", "The sums over the modes are given whether or not the crystal survives to each temperature, and leave out anharmonicity and thermal expansion.", "An instability between the calculated wavevectors could be missed, as could a weak one to a uniform strain.", "The Debye temperature is that of a Debye spectrum with the same mean frequency, and can lie far from the usual one, which rests on the sound waves.", "Wavevectors q are in the reciprocal axes of the conventional cell.", "The remaining notes are on the crystal's structure and ground state.", "r²SCAN+rVV10 puts Cu's and Ag's filled d levels too high, so such a compound's gap is typically 0.6 to 1.1 eV too narrow, and can close."], "structure": {"cell": {"a": 6.048, "c": 11.377}, "sites": [["Ag", "2a", 0, 0, 0], ["Ag", "2c", 0, 0.5, 0.25], ["In", "2b", 0, 0, 0.5], ["Ga", "2d", 0, 0.5, 0.75], ["Se", "8g", 0.2316, 0.2643, 0.6312]], "relaxed_in": "r²SCAN+rVV10", "starting_structure": "a calculated one from the Materials Project"}, "values": {"has_imaginary_modes": false, "highest_frequency_cm-1": 256, "optical_frequencies_at_gamma_cm-1": [18, 18, 48, 53, 70, 70, 122, 122, 141, 149, 153, 159, 159, 171, 200, 208, 208, 214, 236, 241, 241], "highest_longitudinal_frequency_at_gamma_cm-1": 256, "frequencies_at_zone_boundary_cm-1": {"q = (0, 0, 1)": [20, 20, 39, 41, 41, 43, 55, 55, 91, 104, 128, 128, 151, 156, 156, 158, 184, 187, 212, 212, 225, 245, 245, 250], "q = (1/2, 0, 1/2)": [25, 30, 35, 42, 49, 58, 62, 66, 94, 102, 116, 126, 143, 154, 159, 164, 176, 192, 210, 216, 220, 235, 247, 252], "q = (1/2, 1/2, 0)": [26, 27, 33, 34, 39, 41, 59, 64, 99, 112, 125, 130, 152, 152, 153, 156, 185, 188, 208, 215, 219, 241, 242, 248]}, "dispersion_cm-1": {"(ζ, 0, 0)": {"ζ = 0": [0, 0, 0, 18, 19, 48, 53, 70, 70, 122, 125, 141, 149, 153, 159, 161, 171, 200, 208, 214, 217, 236, 241, 256], "ζ = 1/4*": [20, 22, 23, 30, 45, 49, 56, 67, 69, 117, 121, 137, 146, 153, 161, 163, 172, 196, 210, 214, 219, 235, 244, 255], "ζ = 1/2*": [28, 31, 32, 39, 52, 57, 58, 68, 88, 107, 115, 127, 143, 155, 160, 164, 176, 191, 210, 216, 220, 235, 247, 252], "ζ = 3/4*": [25, 30, 37, 39, 46, 48, 56, 62, 94, 109, 120, 123, 148, 154, 158, 162, 182, 188, 211, 214, 222, 241, 247, 249], "ζ = 1": [20, 20, 39, 41, 41, 43, 55, 55, 91, 104, 128, 128, 151, 156, 156, 158, 184, 187, 212, 212, 225, 245, 245, 250]}, "(ζ, ζ, 0)": {"ζ = 0": [0, 0, 0, 18, 19, 48, 53, 70, 70, 122, 125, 141, 149, 153, 159, 161, 171, 200, 208, 214, 217, 236, 241, 256], "ζ = 1/8*": [14, 17, 22, 24, 35, 49, 55, 68, 70, 119, 123, 139, 148, 152, 161, 162, 172, 198, 210, 213, 218, 236, 242, 255], "ζ = 1/4*": [22, 25, 29, 32, 49, 54, 63, 64, 72, 111, 122, 136, 148, 150, 160, 164, 174, 194, 211, 212, 219, 236, 244, 253], "ζ = 3/8*": [27, 28, 32, 32, 45, 47, 59, 65, 90, 111, 124, 132, 148, 151, 157, 160, 179, 192, 209, 214, 219, 238, 244, 249], "ζ = 1/2": [26, 27, 33, 34, 39, 41, 59, 64, 99, 112, 125, 130, 152, 152, 153, 156, 185, 188, 208, 215, 219, 241, 242, 248]}, "(0, 0, ζ)": {"ζ = 0": [0, 0, 0, 18, 18, 48, 53, 70, 70, 122, 122, 142, 153, 158, 159, 159, 171, 200, 208, 208, 217, 241, 241, 253], "ζ = 1/4*": [10, 10, 21, 21, 24, 47, 52, 68, 68, 123, 123, 139, 153, 158, 158, 158, 173, 198, 209, 209, 218, 242, 242, 253], "ζ = 1/2*": [17, 17, 27, 27, 40, 48, 56, 64, 64, 125, 125, 130, 152, 158, 158, 158, 176, 195, 210, 210, 221, 243, 243, 252], "ζ = 3/4*": [19, 19, 36, 36, 39, 44, 58, 58, 76, 117, 127, 127, 151, 157, 157, 158, 181, 190, 211, 211, 224, 245, 245, 251], "ζ = 1": [20, 20, 39, 41, 41, 43, 55, 55, 91, 104, 128, 128, 151, 156, 156, 158, 184, 187, 212, 212, 225, 245, 245, 250]}}, "density_of_states": {"bin_width_cm-1": 20, "percent_of_modes": [1, 16, 11, 7, 3, 6, 7, 13, 7, 5, 11, 5, 9]}, "mean_frequency_cm-1": 131, "mean_frequency_by_element_cm-1": {"Ag": 74, "In": 123, "Ga": 174, "Se": 152}, "debye_temperature_of_the_mean_frequency_K": 252, "widest_gap_cm-1": 9, "branch_groups": [{"branches": 16, "range_cm-1": [0, 164], "kinetic_energy_percent": {"Se": 43, "Ag": 37, "In": 12}}, {"branches": 2, "range_cm-1": [171, 200], "kinetic_energy_percent": {"Se": 91}}, {"branches": 3, "range_cm-1": [208, 225], "kinetic_energy_percent": {"Se": 65, "In": 33}}, {"branches": 3, "range_cm-1": [234, 256], "kinetic_energy_percent": {"Ga": 54, "Se": 46}}], "zero_point_energy_meV_per_atom": 24.4, "vibrational_free_energy_meV_per_atom": {"50 K": 23, "100 K": 15, "200 K": -12, "298 K": -51, "600 K": -214, "1000 K": -490}, "vibrational_entropy_J_per_K_mol_atoms": {"50 K": 8.9, "100 K": 19.0, "200 K": 33.3, "298 K": 42.7, "600 K": 59.7, "1000 K": 72.4}, "isochoric_heat_capacity_J_per_K_mol_atoms": {"50 K": 10.8, "100 K": 18.1, "200 K": 22.7, "298 K": 23.9, "600 K": 24.7, "1000 K": 24.8}, "isochoric_specific_heat_at_298_K_J_per_g_K": 0.267, "mean_on_site_force_constant_N_per_m": {"Ag": 50, "In": 139, "Ga": 152, "Se": 128}, "rms_displacement_along_one_axis_at_298_K_Å": {"Ag": 0.201, "In": 0.131, "Ga": 0.122, "Se": 0.138}, "rms_displacement_along_one_axis_at_0_K_Å": {"Ag": 0.057, "In": 0.044, "Ga": 0.046, "Se": 0.047}, "rms_displacement_by_axis_at_298_K_Å": {"Ag": {"c": 0.199, "perpendicular to c": 0.202}, "In": {"c": 0.127, "perpendicular to c": 0.133}, "Ga": {"c": 0.119, "perpendicular to c": 0.123}, "Se": {"c": 0.148, "perpendicular to c": 0.133}}}, "ground_state": {"method": "r²SCAN+rVV10", "program": "dft", "energy_above_hull_meV_per_atom": 1, "magnetic_order": "none"}, "notes_on_the_results": {"notes": ["For the interpolation, each force constant, apart from the dipoles' part, which is summed by Ewald's method, is shared among its pair's periodic images, with weights that fall as the seventh power of their distance, and the shares are then adjusted to meet Born and Huang's conditions of rotational invariance and zero stress. That leaves the modes at the superlattice's own wavevectors as they were calculated.", "The zone's boundary is listed only where a wave doubles the cell. The softest mode there has 68% of its kinetic energy on Ag and 31% on Se, and moves the atoms mostly perpendicular to c. Ag moves furthest.", "The dispersion's lines are in the reciprocal axes of the conventional cell, and run from Γ up to the wave that doubles the primitive cell. A point with * is interpolated, which is least sure for the lowest branches, and can make a real mode imaginary, or an imaginary one real. At ζ = 0 the longitudinal modes have their shift for that direction."]}, "run_times": {"this_property": ["r²SCAN+rVV10 single point (8 atoms, 256 k-points): 37 s on 4 vCPUs (AMD EPYC).", "r²SCAN+rVV10 single point, 58 runs: from 15 s (8 atoms, 256 k-points) to 61 s (16 atoms, 128 k-points) on 16 vCPUs (AMD EPYC), summing to 33 min.", "r²SCAN DFPT permittivity and Born charges with their ground state (8 atoms, 200 k-points, further k-points of its own for the field's response): 78 s on 16 vCPUs (AMD EPYC).", "phonopy, phonon spectrum and thermal properties from given force constants (8 atoms): 3 s on 4 vCPUs (AMD EPYC).", "phonopy, phonon spectrum and thermal properties from given force constants (8 atoms): 10 s on 1 vCPU (Intel Xeon).", "phonopy, phonon density of states from given force constants (8 atoms): 4 s on 1 vCPU (Intel Xeon).", "phonopy, phonon dispersion from given force constants (8 atoms): 1 s on 1 vCPU (Intel Xeon).", "Together these used 9.3 vCPU-hours."]}}